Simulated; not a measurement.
{"material": "amorphous Si₉₅K₅ oxide", "family": "silicate glasses and oxynitrides", "design": {"base": "Si", "second": "K", "second_percent": 5, "third": null, "third_percent": 0, "fourth": null, "fourth_percent": 0, "nitrogen": 0}, "nominal_atomic_percent": {"K": 1.71, "O": 65.81, "Si": 32.48}, "method": "One cell of this glass, which learned potentials quenched from the melt and DFT then relaxed. One cell's values scatter about the glass's. Springs kept the hot anions from pairing. So fast a quench leaves more disorder than a real glass has, and the composition may really crystallise or unmix. VASP then calculated the cells in r²SCAN+rVV10 at one k-point, without spin. A cell counts as relaxed if no force is over 0.15 eV/Å. A learned potential proposes how the ions follow a strain or a field, and directions in which it slides are pinned. That can leave one cell's modulus a fifth too high. The moduli are Voigt's averages, an upper bound. Neighbours are counted within 1.32 times the cation's usual distance to its three nearest anions, and their means are over the cations. The mean bond length averages each kind of bond's median. The formation energy is from the elements' crystals and molecules, whose runs had their own cutoff and k-meshes, with no correction. The electrons' responses are plain r²SCAN's. The spectrum is of independent electrons on a finer mesh, with the empty bands raised by HSE06's shift. Tauc's line is fitted where α is 30,000 to 200,000 per cm, and no gap is given where it ends well below the cells' lowest transitions. The index is at 633 nm, from ε∞ in a finite field, with that spectrum's dispersion.", "check_against_measurements": {"summary": "Against measurements on dense films and bulk glasses of oxides and oxynitrides, this method's mean error, and its root-mean-square error in a change, were: density 1% low and 5% (45 cases); Young's modulus 18% low and 21% (29 cases); index 1% high and 3% (34 cases); dielectric constant κ 3% low and 37% (76 cases); Tauc gap 13% low and 23% (31 cases, and 1 with no value). Over amorphous materials of all sorts, they were 1% high and 2% for 50 bond lengths, and 1% high and 13% for 53 coordination numbers. No formation energy or thermal conductivity was compared.", "properties": {"density": {"bar": "met", "least_change_taken_as_resolved": "12%"}, "Young's modulus": {"bar": "missed, with an error in a change of 21% (23% among films), against a bar of 11% and 64% for predicting no change", "least_change_taken_as_resolved": "26%"}, "refractive index": {"bar": "missed, with an error in a change of 4.1% among films, against a bar of 3.5% and 19% for predicting no change", "least_change_taken_as_resolved": "7%"}, "dielectric constant κ": {"bar": "missed, with an error in a change of 37% (45% among films), against a bar of 15% and 90% for predicting no change", "least_change_taken_as_resolved": "45%"}, "Tauc gap": {"bar": "missed, with an error in a change of 23%, against a bar of 9% and 39% for predicting no change", "least_change_taken_as_resolved": "26%"}, "mean bond length": {"bar": "missed, with an error in a change of 2.7% among films, against a bar of 2% and 22% for predicting no change", "least_change_taken_as_resolved": "4%"}, "mean coordination number": {"bar": "missed, with an error in a change of 13% (15% among films), against a bar of 10% and 69% for predicting no change", "least_change_taken_as_resolved": "17%"}}}, "atoms_in_the_cell": {"K": 2, "O": 65, "Si": 32}, "density_g_per_cm3": 2.173, "youngs_modulus_gpa": 49.989, "mean_coordination": 4.059, "mean_bond_length_angstrom": 1.707, "formation_energy_ev_per_atom": -2.95, "static_dielectric_constant": 3.971, "refractive_index": 1.453, "tauc_gap_ev": 7.677, "bulk_modulus_gpa": 27.608, "shear_modulus_gpa": 20.86, "electronic_dielectric_constant": 2.09, "hse06_gap_between_levels_at_gamma_ev": 5.215, "failures": [], "structure_from_the_learned_potential": {"cubic_cell_side_angstrom": 11.57, "positions_angstrom": {"K": [[9.823, 8.858, 1.768], [5.287, 1.361, 3.603]], "O": [[7.903, 3.326, 10.846], [1.941, 5.858, 4.646], [10.088, 4.616, 1.41], [10.771, 6.816, 0.137], [2.228, 10.811, 4.644], [8.4, 0.69, 10.893], [9.185, 10.999, 5.764], [8.491, 1.949, 6.381], [5.015, 10.676, 6.336], [3.195, 8.73, 5.823], [3.693, 0.73, 1.882], [6.541, 5.161, 9.476], [6.855, 9.048, 2.369], [10.835, 4.562, 10.443], [1.152, 2.857, 9.849], [1.455, 1.722, 4.794], [3.062, 4.749, 9.417], [7.323, 7.724, 4.844], [7.137, 0.73, 1.645], [2.148, 8.224, 3.426], [5.906, 1.165, 10.906], [1.46, 9.253, 7.747], [0.568, 7.364, 9.319], [3.017, 7.125, 8.258], [3.738, 11.376, 10.861], [8.015, 9.04, 7.159], [0.035, 6.432, 6.301], [11.217, 2.466, 0.426], [3.952, 6.038, 1.241], [8.022, 0.995, 4.019], [11.557, 3.076, 3.0], [0.217, 9.023, 11.322], [7.308, 6.419, 7.245], [5.838, 7.738, 0.392], [2.466, 9.046, 10.07], [10.52, 10.046, 7.755], [4.446, 9.809, 1.267], [9.826, 8.362, 5.692], [3.342, 1.027, 6.321], [5.912, 1.547, 6.57], [5.582, 8.201, 6.761], [2.166, 4.927, 7.03], [7.52, 1.857, 8.726], [2.348, 4.183, 0.239], [1.896, 10.64, 0.645], [10.485, 1.608, 4.899], [1.496, 5.858, 2.128], [0.244, 3.92, 5.478], [0.938, 0.077, 6.902], [5.921, 6.697, 2.81], [9.565, 11.193, 2.287], [4.646, 0.563, 8.601], [10.049, 2.244, 9.611], [1.847, 6.779, 11.399], [6.76, 10.25, 0.01], [11.361, 7.098, 3.776], [0.738, 10.966, 9.577], [9.165, 2.301, 2.113], [8.544, 5.802, 11.102], [5.17, 8.979, 4.268], [4.796, 5.381, 7.52], [6.91, 3.891, 7.169], [6.276, 5.119, 0.556], [0.627, 8.936, 5.365], [3.719, 2.417, 10.251]], "Si": [[1.953, 0.483, 5.68], [2.085, 9.202, 4.75], [1.39, 10.058, 10.806], [7.134, 7.835, 6.49], [6.375, 5.238, 7.866], [6.339, 8.081, 3.584], [0.128, 2.595, 4.533], [10.513, 3.074, 1.763], [4.73, 9.177, 5.819], [3.462, 11.122, 0.911], [1.38, 6.767, 3.428], [0.496, 10.528, 8.005], [4.716, 0.543, 7.009], [11.229, 2.98, 10.46], [0.455, 7.464, 10.939], [2.449, 5.684, 0.834], [10.031, 5.397, 0.001], [4.492, 1.005, 10.152], [1.084, 5.236, 5.883], [8.479, 2.041, 10.009], [7.191, 2.313, 7.222], [1.927, 8.152, 8.817], [7.029, 0.286, 0.097], [9.059, 0.961, 5.252], [8.584, 0.802, 2.463], [7.273, 4.824, 10.877], [2.564, 3.519, 10.335], [9.424, 9.66, 6.617], [5.518, 6.386, 1.242], [3.272, 5.543, 8.04], [5.932, 9.258, 0.993], [11.208, 7.665, 5.317]]}}, "structure_relaxed_by_dft": {"cubic_cell_side_angstrom": 11.552, "positions_angstrom": {"K": [[9.861, 8.886, 1.79], [5.295, 1.63, 3.491]], "O": [[7.909, 3.305, 10.86], [1.946, 5.828, 4.634], [10.065, 4.632, 1.399], [10.743, 6.829, 0.126], [2.222, 10.794, 4.63], [8.394, 0.668, 10.869], [9.184, 10.957, 5.723], [8.499, 1.909, 6.396], [5.0, 10.645, 6.322], [3.169, 8.7, 5.811], [3.715, 0.766, 1.849], [6.522, 5.105, 9.468], [6.852, 9.015, 2.38], [10.803, 4.572, 10.412], [1.145, 2.866, 9.805], [1.461, 1.73, 4.761], [3.08, 4.741, 9.413], [7.311, 7.701, 4.862], [7.132, 0.726, 1.639], [2.128, 8.202, 3.41], [5.895, 1.138, 10.886], [1.468, 9.261, 7.726], [0.562, 7.361, 9.285], [3.01, 7.11, 8.233], [3.734, 11.323, 10.84], [7.985, 9.05, 7.166], [0.069, 6.42, 6.321], [11.194, 2.486, 0.413], [3.933, 6.012, 1.245], [8.001, 1.011, 4.016], [11.534, 3.094, 2.989], [0.224, 9.023, 11.294], [7.311, 6.416, 7.273], [5.818, 7.71, 0.404], [2.466, 9.032, 10.053], [10.502, 10.049, 7.756], [4.438, 9.79, 1.29], [9.806, 8.318, 5.737], [3.335, 1.032, 6.31], [5.909, 1.542, 6.556], [5.556, 8.172, 6.764], [2.191, 4.89, 7.016], [7.489, 1.868, 8.724], [2.332, 4.162, 0.238], [1.898, 10.627, 0.665], [10.472, 1.604, 4.877], [1.47, 5.84, 2.12], [0.236, 3.911, 5.479], [0.927, 0.097, 6.875], [5.913, 6.66, 2.82], [9.582, 11.218, 2.291], [4.636, 0.547, 8.579], [10.031, 2.24, 9.581], [1.832, 6.759, 11.369], [6.752, 10.215, 0.026], [11.328, 7.056, 3.794], [0.76, 10.978, 9.561], [9.132, 2.329, 2.106], [8.509, 5.801, 11.082], [5.148, 8.931, 4.266], [4.803, 5.366, 7.499], [6.92, 3.884, 7.132], [6.259, 5.08, 0.577], [0.606, 8.926, 5.35], [3.703, 2.388, 10.237]], "Si": [[1.95, 0.493, 5.655], [2.065, 9.186, 4.734], [1.403, 10.062, 10.794], [7.117, 7.826, 6.51], [6.378, 5.217, 7.857], [6.332, 8.048, 3.596], [0.127, 2.597, 4.517], [10.49, 3.089, 1.753], [4.706, 9.144, 5.814], [3.465, 11.107, 0.923], [1.363, 6.741, 3.425], [0.499, 10.535, 7.991], [4.712, 0.536, 6.985], [11.206, 2.99, 10.424], [0.448, 7.465, 10.906], [2.428, 5.666, 0.829], [10.004, 5.412, 11.541], [4.479, 0.979, 10.131], [1.098, 5.215, 5.885], [8.466, 2.028, 9.996], [7.191, 2.304, 7.208], [1.927, 8.147, 8.789], [7.023, 0.267, 0.096], [9.054, 0.945, 5.238], [8.571, 0.823, 2.464], [7.257, 4.795, 10.873], [2.561, 3.507, 10.313], [9.405, 9.644, 6.623], [5.499, 6.356, 1.252], [3.282, 5.529, 8.028], [5.919, 9.229, 1.011], [11.187, 7.639, 5.333]]}}, "run_times": ["melt and quench on the learned potential PET-MAD-S 1.6 (with VASP's single points, to correct its pressure), 4 runs (99 to 102 atoms): 3,650 to 4,857 s each on 4 vCPUs (Intel Xeon).", "r²SCAN+rVV10 relaxation in VASP, 6 runs (99 to 102 atoms): 294 to 1,036 s each on 16 vCPUs (AMD EPYC, Intel Xeon).", "r²SCAN response to a field in VASP, 4 runs (99 to 102 atoms): 827 to 2,275 s each on 16 vCPUs (AMD EPYC, Intel Xeon).", "r²SCAN+rVV10 force constants in VASP, 4 runs (99 to 102 atoms): 546 to 1,060 s each on 16 vCPUs (AMD EPYC, Intel Xeon).", "r²SCAN+rVV10 elastic constants in VASP, 6 runs (99 to 102 atoms): 602 to 1,216 s each on 16 vCPUs (AMD EPYC, Intel Xeon).", "HSE06 levels in VASP, 4 runs (99 to 102 atoms): 137 to 209 s each on 16 vCPUs (AMD EPYC, Intel Xeon).", "r²SCAN optical spectrum in VASP, 4 runs (99 to 102 atoms): 379 to 1,182 s each on 16 vCPUs (AMD EPYC, Intel Xeon).", "melt and quench on the learned potential PET-MAD-S 1.6, 2 runs (99 atoms): 3,939 to 9,451 s each on 4 vCPUs (AMD EPYC, Intel Xeon).", "r²SCAN response to a field in VASP (again, by damped steps, as the Born charges had missed their sum rule) (99 atoms): 2,559 s on 16 vCPUs (AMD EPYC)."]}